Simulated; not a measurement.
{"material": "amorphous Nb₀.₇Al₀.₃O₂.₂ on 4H-SiC", "family": "amorphous insulators on GaN and silicon carbide", "design": {"channel": "4H-SiC", "host": "Nb", "guest": "Al", "share": 0.3, "nitrogen": 0}, "what": "one periodic stack of amorphous Nb₀.₇Al₀.₃O₂.₂ and 4H-SiC(0001), with two interfaces", "formula": "Al9Nb21C120H24O78Si120", "method": "Quenched from the melt with the learned potential PET-MAD, and partly relaxed in r²SCAN with the channel's inner planes held. The barriers use this stack's line-up, HSE06 edges for the channel, and dielectric-dependent PBE0 edges for the vibrating glass. The channel is two mirrored halves, whose backs are capped with hydrogen and face each other across a gap.", "check_against_measurements": {"summary": "Barriers for holes were compared with 18 photoemission values from three groups, mostly of simple oxides on GaN. A change of insulator within one group's values was 0.63 eV off, against 1.03 eV for predicting no change, but among the metal oxides alone it was hardly better than predicting no change. Barriers for electrons failed the same check (1.6 eV off, no better than no change), and oxynitrides, the interface's own dipole and the other properties are unchecked.", "properties": {"barrier for holes": {"bar": "missed, with an error in a change of 0.63 eV, where 0.5 was allowed and predicting no change gives 1.03", "least_change_taken_as_resolved": "0.65 eV"}}, "failed": {"barrier for electrons": "an error in a change of 1.63 eV, against a bar of 0.50 and 1.60 for predicting no change"}}, "known_limit": "Against 12 measured cases on GaN and SiC, ten of this method's conduction edges were within about 0.8 eV, as often high as low. MgO's was about 3 eV too low, and that of an oxide of Al and Ti 1.5 eV too high. So a change in the barrier for electrons between insulators was no better than predicting none.", "caveats": ["By our own rule, a cell is partly crystallised if its cations' strongest Bragg peak is over half a perfect crystal's. Glassy ones have 0.15 to 0.4 of it, and some lie between.", "The hybrid's gaps of these glasses can miss those of real films by about 2 eV either way. Silica's is 9.9 eV against a measured 8.9 (Afanas'ev and Stesmans, 2000), and MgO's barriers on GaN are 2.3 eV for holes and 0.1 for electrons, against a measured 1.2 and 2.8 (Supardan and colleagues, 2019)."], "quench_ps": 13.8, "partly_crystallised": false, "strongest_bragg_peak_of_the_cations": 0.233, "barriers_ev": {"electrons": 0.199, "holes": 2.462}, "r2scan_gap_at_one_k_point_ev": 1.1, "largest_force_left_ev_angstrom": 0.78, "structure_from_learned_potential": {"lattice_angstrom": [[9.228, 5.328, 0.0], [-9.228, 5.328, 0.0], [0.0, 0.0, 49.622]], "sites_fractional": [["Si", 0.0054, 0.5019, 0.5546], ["Si", 0.1642, 0.8351, 0.5523], ["Si", 0.0003, 0.0065, 0.5488], ["Si", 0.1681, 0.3375, 0.5532], ["Si", 0.3345, 0.6696, 0.5532], ["Si", 0.3277, 0.167, 0.5521], ["Si", 0.498, 0.5022, 0.5519], ["Si", 0.6724, 0.8379, 0.5525], ["Si", 0.4985, 0.0027, 0.5532], ["Si", 0.6667, 0.3339, 0.5528], ["Si", 0.8346, 0.6693, 0.5521], ["Si", 0.8375, 0.1686, 0.5512], ["C", 0.1673, 0.6703, 0.5402], ["C", 0.3323, 0.0014, 0.54], ["C", 0.1679, 0.1723, 0.5384], ["C", 0.3344, 0.5032, 0.5394], ["C", 0.5029, 0.8373, 0.5411], ["C", 0.4989, 0.3335, 0.5403], ["C", 0.6671, 0.6685, 0.5398], ["C", 0.8323, 0.0018, 0.5377], ["C", 0.667, 0.1681, 0.5406], ["C", 0.8356, 0.5011, 0.5409], ["C", 0.999, 0.8354, 0.5392], ["C", 0.0014, 0.3362, 0.5396], ["Si", 0.1665, 0.667, 0.5021], ["Si", 0.3331, 0.9999, 0.5017], ["Si", 0.1673, 0.1685, 0.501], ["Si", 0.3332, 0.5004, 0.5017], ["Si", 0.5004, 0.8339, 0.5022], ["Si", 0.4996, 0.3332, 0.5018], ["Si", 0.6666, 0.667, 0.5016], ["Si", 0.8328, 0.0002, 0.5007], ["Si", 0.6666, 0.167, 0.5019], ["Si", 0.8341, 0.5, 0.5022], ["Si", 0.9997, 0.8329, 0.5012], ["Si", 0.0006, 0.3342, 0.5018], ["C", 0.1667, 0.5, 0.4889], ["C", 0.3333, 0.8333, 0.4889], ["C", 0.1667, 1.0, 0.4889], ["C", 0.3333, 0.3333, 0.4889], ["C", 0.5, 0.6667, 0.4889], ["C", 0.5, 0.1667, 0.4889], ["C", 0.6667, 0.5, 0.4889], ["C", 0.8333, 0.8333, 0.4889], ["C", 0.6667, 1.0, 0.4889], ["C", 0.8333, 0.3333, 0.4889], ["C", 0.0, 0.6667, 0.4889], ["C", 0.0, 0.1667, 0.4889], ["Si", 0.1667, 0.5, 0.4508], ["Si", 0.3333, 0.8333, 0.4508], ["Si", 0.1667, 1.0, 0.4508], ["Si", 0.3333, 0.3333, 0.4508], ["Si", 0.5, 0.6667, 0.4508], ["Si", 0.5, 0.1667, 0.4508], ["Si", 0.6667, 0.5, 0.4508], ["Si", 0.8333, 0.8333, 0.4508], ["Si", 0.6667, 1.0, 0.4508], ["Si", 0.8333, 0.3333, 0.4508], ["Si", 0.0, 0.6667, 0.4508], ["Si", 0.0, 0.1667, 0.4508], ["C", 0.1667, 0.6667, 0.4381], ["C", 0.3333, 0.0, 0.4381], ["C", 0.1667, 0.1667, 0.4381], ["C", 0.3333, 0.5, 0.4381], ["C", 0.5, 0.8333, 0.4381], ["C", 0.5, 0.3333, 0.4381], ["C", 0.6667, 0.6667, 0.4381], ["C", 0.8333, 0.0, 0.4381], ["C", 0.6667, 0.1667, 0.4381], ["C", 0.8333, 0.5, 0.4381], ["C", 0.0, 0.8333, 0.4381], ["C", 0.0, 0.3333, 0.4381], ["Si", 0.1667, 0.6667, 0.4], ["Si", 0.3333, 0.0, 0.4], ["Si", 0.1667, 0.1667, 0.4], ["Si", 0.3333, 0.5, 0.4], ["Si", 0.5, 0.8333, 0.4], ["Si", 0.5, 0.3333, 0.4], ["Si", 0.6667, 0.6667, 0.4], ["Si", 0.8333, 0.0, 0.4], ["Si", 0.6667, 0.1667, 0.4], ["Si", 0.8333, 0.5, 0.4], ["Si", 0.0, 0.8333, 0.4], ["Si", 0.0, 0.3333, 0.4], ["C", 1.0, 0.5, 0.3875], ["C", 0.1667, 0.8333, 0.3875], ["C", 0.0, 0.0, 0.3875], ["C", 0.1667, 0.3333, 0.3875], ["C", 0.3333, 0.6667, 0.3875], ["C", 0.3333, 0.1667, 0.3875], ["C", 0.5, 0.5, 0.3875], ["C", 0.6667, 0.8333, 0.3875], ["C", 0.5, 1.0, 0.3875], ["C", 0.6667, 0.3333, 0.3875], ["C", 0.8333, 0.6667, 0.3875], ["C", 0.8333, 0.1667, 0.3875], ["Si", 1.0, 0.5, 0.3493], ["Si", 0.1667, 0.8333, 0.3493], ["Si", 0.0, 0.0, 0.3493], ["Si", 0.1667, 0.3333, 0.3493], ["Si", 0.3333, 0.6667, 0.3493], ["Si", 0.3333, 0.1667, 0.3493], ["Si", 0.5, 0.5, 0.3493], ["Si", 0.6667, 0.8333, 0.3493], ["Si", 0.5, 1.0, 0.3493], ["Si", 0.6667, 0.3333, 0.3493], ["Si", 0.8333, 0.6667, 0.3493], ["Si", 0.8333, 0.1667, 0.3493], ["C", 0.1667, 0.6667, 0.3366], ["C", 0.3333, 0.0, 0.3366], ["C", 0.1667, 0.1667, 0.3366], ["C", 0.3333, 0.5, 0.3366], ["C", 0.5, 0.8333, 0.3366], ["C", 0.5, 0.3333, 0.3366], ["C", 0.6667, 0.6667, 0.3366], ["C", 0.8333, 0.0, 0.3366], ["C", 0.6667, 0.1667, 0.3366], ["C", 0.8333, 0.5, 0.3366], ["C", 0.0, 0.8333, 0.3366], ["C", 0.0, 0.3333, 0.3366], ["H", 0.1667, 0.6667, 0.315], ["H", 0.3333, 0.0, 0.315], ["H", 0.1667, 0.1667, 0.315], ["H", 0.3333, 0.5, 0.315], ["H", 0.5, 0.8333, 0.315], ["H", 0.5, 0.3333, 0.315], ["H", 0.6667, 0.6667, 0.315], ["H", 0.8333, 0.0, 0.315], ["H", 0.6667, 0.1667, 0.315], ["H", 0.8333, 0.5, 0.315], ["H", 0.0, 0.8333, 0.315], ["H", 0.0, 0.3333, 0.315], ["Si", 0.9995, 0.4982, 0.9982], ["Si", 0.1609, 0.8349, 0.9994], ["Si", 0.0008, 0.0042, 1.0], ["Si", 0.1611, 0.333, 0.0009], ["Si", 0.3326, 0.6709, 0.0007], ["Si", 0.3326, 0.1739, 0.9995], ["Si", 0.5026, 0.5029, 0.9998], ["Si", 0.6643, 0.8323, 0.9999], ["Si", 0.4985, 0.9997, 0.9991], ["Si", 0.6622, 0.3333, 0.0001], ["Si", 0.8314, 0.6716, 0.9992], ["Si", 0.8301, 0.1681, 0.0005], ["C", 0.1637, 0.6683, 0.0119], ["C", 0.3312, 0.0024, 0.011], ["C", 0.1659, 0.1688, 0.0132], ["C", 0.3328, 0.5016, 0.0116], ["C", 0.4993, 0.8356, 0.013], ["C", 0.4989, 0.3361, 0.0132], ["C", 0.6659, 0.6675, 0.0132], ["C", 0.832, 0.0012, 0.0121], ["C", 0.663, 0.167, 0.0127], ["C", 0.8325, 0.5025, 0.0109], ["C", 0.997, 0.8354, 0.0128], ["C", 0.9968, 0.334, 0.0136], ["Si", 0.1657, 0.6668, 0.0503], ["Si", 0.333, 0.0004, 0.05], ["Si", 0.1665, 0.1668, 0.0508], ["Si", 0.3335, 0.5003, 0.0504], ["Si", 0.5001, 0.834, 0.0507], ["Si", 0.4998, 0.3338, 0.0508], ["Si", 0.6667, 0.6666, 0.0508], ["Si", 0.8332, 0.0002, 0.0504], ["Si", 0.6659, 0.1666, 0.0506], ["Si", 0.8334, 0.5006, 0.0499], ["Si", 0.9993, 0.8335, 0.0506], ["Si", 0.9993, 0.3335, 0.0509], ["C", 0.1667, 0.5, 0.0633], ["C", 0.3333, 0.8333, 0.0633], ["C", 0.1667, 1.0, 0.0633], ["C", 0.3333, 0.3333, 0.0633], ["C", 0.5, 0.6667, 0.0633], ["C", 0.5, 0.1667, 0.0633], ["C", 0.6667, 0.5, 0.0633], ["C", 0.8333, 0.8333, 0.0633], ["C", 0.6667, 1.0, 0.0633], ["C", 0.8333, 0.3333, 0.0633], ["C", 0.0, 0.6667, 0.0633], ["C", 0.0, 0.1667, 0.0633], ["Si", 0.1667, 0.5, 0.1015], ["Si", 0.3333, 0.8333, 0.1015], ["Si", 0.1667, 1.0, 0.1015], ["Si", 0.3333, 0.3333, 0.1015], ["Si", 0.5, 0.6667, 0.1015], ["Si", 0.5, 0.1667, 0.1015], ["Si", 0.6667, 0.5, 0.1015], ["Si", 0.8333, 0.8333, 0.1015], ["Si", 0.6667, 1.0, 0.1015], ["Si", 0.8333, 0.3333, 0.1015], ["Si", 0.0, 0.6667, 0.1015], ["Si", 0.0, 0.1667, 0.1015], ["C", 0.1667, 0.6667, 0.1142], ["C", 0.3333, 0.0, 0.1142], ["C", 0.1667, 0.1667, 0.1142], ["C", 0.3333, 0.5, 0.1142], ["C", 0.5, 0.8333, 0.1142], ["C", 0.5, 0.3333, 0.1142], ["C", 0.6667, 0.6667, 0.1142], ["C", 0.8333, 0.0, 0.1142], ["C", 0.6667, 0.1667, 0.1142], ["C", 0.8333, 0.5, 0.1142], ["C", 0.0, 0.8333, 0.1142], ["C", 0.0, 0.3333, 0.1142], ["Si", 0.1667, 0.6667, 0.1522], ["Si", 0.3333, 0.0, 0.1522], ["Si", 0.1667, 0.1667, 0.1522], ["Si", 0.3333, 0.5, 0.1522], ["Si", 0.5, 0.8333, 0.1522], ["Si", 0.5, 0.3333, 0.1522], ["Si", 0.6667, 0.6667, 0.1522], ["Si", 0.8333, 0.0, 0.1522], ["Si", 0.6667, 0.1667, 0.1522], ["Si", 0.8333, 0.5, 0.1522], ["Si", 0.0, 0.8333, 0.1522], ["Si", 0.0, 0.3333, 0.1522], ["C", 1.0, 0.5, 0.1648], ["C", 0.1667, 0.8333, 0.1648], ["C", 0.0, 0.0, 0.1648], ["C", 0.1667, 0.3333, 0.1648], ["C", 0.3333, 0.6667, 0.1648], ["C", 0.3333, 0.1667, 0.1648], ["C", 0.5, 0.5, 0.1648], ["C", 0.6667, 0.8333, 0.1648], ["C", 0.5, 1.0, 0.1648], ["C", 0.6667, 0.3333, 0.1648], ["C", 0.8333, 0.6667, 0.1648], ["C", 0.8333, 0.1667, 0.1648], ["Si", 1.0, 0.5, 0.203], ["Si", 0.1667, 0.8333, 0.203], ["Si", 0.0, 0.0, 0.203], ["Si", 0.1667, 0.3333, 0.203], ["Si", 0.3333, 0.6667, 0.203], ["Si", 0.3333, 0.1667, 0.203], ["Si", 0.5, 0.5, 0.203], ["Si", 0.6667, 0.8333, 0.203], ["Si", 0.5, 1.0, 0.203], ["Si", 0.6667, 0.3333, 0.203], ["Si", 0.8333, 0.6667, 0.203], ["Si", 0.8333, 0.1667, 0.203], ["C", 0.1667, 0.6667, 0.2157], ["C", 0.3333, 0.0, 0.2157], ["C", 0.1667, 0.1667, 0.2157], ["C", 0.3333, 0.5, 0.2157], ["C", 0.5, 0.8333, 0.2157], ["C", 0.5, 0.3333, 0.2157], ["C", 0.6667, 0.6667, 0.2157], ["C", 0.8333, 0.0, 0.2157], ["C", 0.6667, 0.1667, 0.2157], ["C", 0.8333, 0.5, 0.2157], ["C", 0.0, 0.8333, 0.2157], ["C", 0.0, 0.3333, 0.2157], ["H", 0.1667, 0.6667, 0.2372], ["H", 0.3333, 0.0, 0.2372], ["H", 0.1667, 0.1667, 0.2372], ["H", 0.3333, 0.5, 0.2372], ["H", 0.5, 0.8333, 0.2372], ["H", 0.5, 0.3333, 0.2372], ["H", 0.6667, 0.6667, 0.2372], ["H", 0.8333, 0.0, 0.2372], ["H", 0.6667, 0.1667, 0.2372], ["H", 0.8333, 0.5, 0.2372], ["H", 0.0, 0.8333, 0.2372], ["H", 0.0, 0.3333, 0.2372], ["O", 0.161, 0.8878, 0.872], ["O", 0.0248, 0.7193, 0.9165], ["Nb", 0.8476, 0.0123, 0.6076], ["O", 0.6131, 0.8252, 0.8744], ["Nb", 0.2314, 0.286, 0.7106], ["O", 0.0718, 0.9559, 0.8218], ["O", 0.3378, 0.2056, 0.9669], ["O", 0.939, 0.1806, 0.6342], ["O", 0.2162, 0.6634, 0.684], ["O", 0.9457, 0.5645, 0.7185], ["O", 0.6306, 0.5209, 0.9212], ["Nb", 0.5569, 0.6561, 0.7056], ["O", 0.6695, 0.1544, 0.8442], ["O", 0.8502, 0.0835, 0.8847], ["Nb", 0.5999, 0.5104, 0.8829], ["O", 0.5715, 0.183, 0.6502], ["O", 0.8275, 0.6632, 0.5858], ["O", 0.1544, 0.7292, 0.8204], ["O", 0.5104, 0.5042, 0.5855], ["Nb", 0.4148, 0.6626, 0.8534], ["O", 0.018, 0.0122, 0.967], ["O", 0.7453, 0.0391, 0.6829], ["Al", 0.5536, 0.2282, 0.839], ["O", 0.8112, 0.9668, 0.8316], ["O", 0.2308, 0.5311, 0.6359], ["O", 0.1745, 0.3521, 0.5855], ["Nb", 0.5053, 0.0172, 0.6246], ["O", 0.5282, 0.2234, 0.9231], ["O", 0.126, 0.4026, 0.7177], ["Nb", 0.2, 0.9193, 0.8345], ["O", 0.1981, 0.1917, 0.7396], ["Al", 0.3264, 0.6785, 0.6557], ["Nb", 0.1953, 0.7631, 0.8945], ["Al", 0.7616, 0.508, 0.7235], ["O", 0.5869, 0.8207, 0.7233], ["O", 0.0034, 0.4805, 0.9659], ["Nb", 0.6671, 0.5045, 0.6035], ["O", 0.7749, 0.6829, 0.8072], ["Nb", 0.7185, 0.9114, 0.9037], ["O", 0.49, 0.0121, 0.5865], ["Nb", 0.828, 0.1307, 0.8484], ["O", 0.6056, 0.3534, 0.8118], ["Nb", 0.9193, 0.1863, 0.6699], ["O", 0.9747, 0.3101, 0.8379], ["O", 0.4828, 0.0164, 0.698], ["Al", 0.5721, 0.9174, 0.6948], ["O", 0.334, 0.9002, 0.9177], ["O", 0.2993, 0.1518, 0.5849], ["O", 0.138, 0.32, 0.9682], ["O", 0.6624, 0.3393, 0.5866], ["Nb", 0.4145, 0.7877, 0.9357], ["Al", 0.497, 0.3493, 0.9442], ["O", 0.0704, 0.1737, 0.6855], ["O", 0.9095, 0.4894, 0.8084], ["Nb", 0.0042, 0.8409, 0.9406], ["O", 0.4036, 0.4868, 0.7165], ["O", 0.0434, 0.2473, 0.9237], ["O", 0.2643, 0.6446, 0.9151], ["O", 0.5052, 0.9966, 0.966], ["O", 0.3369, 0.686, 0.9678], ["O", 0.8436, 0.151, 0.5839], ["Nb", 0.5142, 0.1959, 0.6855], ["O", 0.499, 0.7397, 0.6754], ["O", 0.1355, 0.833, 0.9666], ["O", 0.8142, 0.8232, 0.9231], ["O", 0.3283, 0.6609, 0.5854], ["O", 0.9798, 0.9602, 0.6269], ["Nb", 0.7568, 0.5103, 0.7956], ["O", 0.8282, 0.6927, 0.9656], ["O", 0.3414, 0.7793, 0.8656], ["O", 0.1497, 0.8501, 0.5856], ["O", 0.7147, 0.6317, 0.7085], ["Al", 0.7339, 0.7743, 0.8323], ["O", 0.1142, 0.0128, 0.9214], ["O", 0.247, 0.5362, 0.8335], ["O", 0.6567, 0.5102, 0.6383], ["Al", 0.6583, 0.6751, 0.946], ["O", 0.7064, 0.8545, 0.5854], ["Al", 0.9721, 0.3239, 0.9477], ["O", 0.2962, 0.0295, 0.6319], ["O", 0.0017, 0.0207, 0.5814], ["O", 0.046, 0.5786, 0.8687], ["O", 0.4339, 0.5224, 0.8747], ["O", 0.3841, 0.0846, 0.8319], ["Nb", 0.1583, 0.9988, 0.6079], ["O", 0.6537, 0.8118, 0.9678], ["O", 0.6673, 0.9971, 0.6261], ["O", 0.7332, 0.4959, 0.758], ["Nb", 0.6474, 0.1742, 0.9395], ["O", 0.3419, 0.3253, 0.9238], ["O", 0.6597, 0.3433, 0.7049], ["Nb", 0.0606, 0.5107, 0.7], ["O", 0.3853, 0.8459, 0.6404], ["O", 0.525, 0.5073, 0.9665], ["Al", 0.1856, 0.5068, 0.6018], ["O", 0.9324, 0.3687, 0.6754], ["O", 0.6377, 0.3196, 0.9671], ["Nb", 0.0668, 0.536, 0.8347], ["O", 0.8256, 0.1784, 0.9676], ["O", 0.5475, 0.7174, 0.8262], ["O", 0.7307, 0.6656, 0.862], ["O", 0.5763, 0.3461, 0.8667], ["O", 0.6135, 0.9886, 0.9214], ["O", 0.5417, 0.7218, 0.9234], ["Nb", 0.1688, 0.1976, 0.9387], ["O", 0.3593, 0.2292, 0.6903], ["O", 0.0272, 0.5029, 0.5869], ["O", 0.8224, 0.2995, 0.9253]]}, "structure_after_r2scan": {"lattice_angstrom": [[9.228, 5.328, 0.0], [-9.228, 5.328, 0.0], [0.0, 0.0, 49.622]], "sites_fractional": [["Si", 0.0037, 0.5008, 0.5545], ["Si", 0.162, 0.8349, 0.5527], ["Si", 0.997, 0.0033, 0.5498], ["Si", 0.1654, 0.3351, 0.5525], ["Si", 0.3324, 0.6683, 0.5532], ["Si", 0.3262, 0.1665, 0.5521], ["Si", 0.4963, 0.5024, 0.552], ["Si", 0.6699, 0.8376, 0.5522], ["Si", 0.4968, 0.0011, 0.5536], ["Si", 0.6647, 0.3365, 0.5541], ["Si", 0.8307, 0.6671, 0.5527], ["Si", 0.8347, 0.1687, 0.5504], ["C", 0.1657, 0.6703, 0.5404], ["C", 0.331, 0.001, 0.5405], ["C", 0.1647, 0.1689, 0.5388], ["C", 0.3327, 0.5021, 0.5394], ["C", 0.5006, 0.8363, 0.541], ["C", 0.4971, 0.3337, 0.5409], ["C", 0.6653, 0.6678, 0.54], ["C", 0.8315, 0.0016, 0.5379], ["C", 0.6642, 0.1693, 0.5413], ["C", 0.8338, 0.5007, 0.5415], ["C", 0.9959, 0.8332, 0.5397], ["C", 0.9995, 0.3355, 0.5392], ["Si", 0.1663, 0.6673, 0.5021], ["Si", 0.3328, 0.9997, 0.5019], ["Si", 0.1665, 0.1676, 0.5011], ["Si", 0.3332, 0.5003, 0.5016], ["Si", 0.5, 0.8338, 0.5022], ["Si", 0.4993, 0.3332, 0.502], ["Si", 0.6663, 0.6669, 0.5017], ["Si", 0.8329, 0.0001, 0.5007], ["Si", 0.666, 0.1674, 0.5021], ["Si", 0.8337, 0.4998, 0.5024], ["Si", 0.9989, 0.8324, 0.5014], ["Si", 0.0003, 0.3341, 0.5016], ["C", 0.1667, 0.5, 0.4889], ["C", 0.3333, 0.8333, 0.4889], ["C", 0.1667, 1.0, 0.4889], ["C", 0.3333, 0.3333, 0.4889], ["C", 0.5, 0.6667, 0.4889], ["C", 0.5, 0.1667, 0.4889], ["C", 0.6667, 0.5, 0.4889], ["C", 0.8333, 0.8333, 0.4889], ["C", 0.6667, 1.0, 0.4889], ["C", 0.8333, 0.3333, 0.4889], ["C", 0.0, 0.6667, 0.4889], ["C", 0.0, 0.1667, 0.4889], ["Si", 0.1667, 0.5, 0.4508], ["Si", 0.3333, 0.8333, 0.4508], ["Si", 0.1667, 1.0, 0.4508], ["Si", 0.3333, 0.3333, 0.4508], ["Si", 0.5, 0.6667, 0.4508], ["Si", 0.5, 0.1667, 0.4508], ["Si", 0.6667, 0.5, 0.4508], ["Si", 0.8333, 0.8333, 0.4508], ["Si", 0.6667, 1.0, 0.4508], ["Si", 0.8333, 0.3333, 0.4508], ["Si", 0.0, 0.6667, 0.4508], ["Si", 0.0, 0.1667, 0.4508], ["C", 0.1667, 0.6667, 0.4381], ["C", 0.3333, 0.0, 0.4381], ["C", 0.1667, 0.1667, 0.4381], ["C", 0.3333, 0.5, 0.4381], ["C", 0.5, 0.8333, 0.4381], ["C", 0.5, 0.3333, 0.4381], ["C", 0.6667, 0.6667, 0.4381], ["C", 0.8333, 0.0, 0.4381], ["C", 0.6667, 0.1667, 0.4381], ["C", 0.8333, 0.5, 0.4381], ["C", 0.0, 0.8333, 0.4381], ["C", 0.0, 0.3333, 0.4381], ["Si", 0.1667, 0.6667, 0.4], ["Si", 0.3333, 0.0, 0.4], ["Si", 0.1667, 0.1667, 0.4], ["Si", 0.3333, 0.5, 0.4], ["Si", 0.5, 0.8333, 0.4], ["Si", 0.5, 0.3333, 0.4], ["Si", 0.6667, 0.6667, 0.4], ["Si", 0.8333, 0.0, 0.4], ["Si", 0.6667, 0.1667, 0.4], ["Si", 0.8333, 0.5, 0.4], ["Si", 0.0, 0.8333, 0.4], ["Si", 0.0, 0.3333, 0.4], ["C", 1.0, 0.5, 0.3875], ["C", 0.1667, 0.8333, 0.3875], ["C", 0.0, 0.0, 0.3875], ["C", 0.1667, 0.3333, 0.3875], ["C", 0.3333, 0.6667, 0.3875], ["C", 0.3333, 0.1667, 0.3875], ["C", 0.5, 0.5, 0.3875], ["C", 0.6667, 0.8333, 0.3875], ["C", 0.5, 1.0, 0.3875], ["C", 0.6667, 0.3333, 0.3875], ["C", 0.8333, 0.6667, 0.3875], ["C", 0.8333, 0.1667, 0.3875], ["Si", 1.0, 0.5, 0.3493], ["Si", 0.1667, 0.8333, 0.3493], ["Si", 0.0, 0.0, 0.3493], ["Si", 0.1667, 0.3333, 0.3493], ["Si", 0.3333, 0.6667, 0.3493], ["Si", 0.3333, 0.1667, 0.3493], ["Si", 0.5, 0.5, 0.3493], ["Si", 0.6667, 0.8333, 0.3493], ["Si", 0.5, 1.0, 0.3493], ["Si", 0.6667, 0.3333, 0.3493], ["Si", 0.8333, 0.6667, 0.3493], ["Si", 0.8333, 0.1667, 0.3493], ["C", 0.1667, 0.6667, 0.3366], ["C", 0.3333, 0.0, 0.3366], ["C", 0.1667, 0.1667, 0.3366], ["C", 0.3333, 0.5, 0.3366], ["C", 0.5, 0.8333, 0.3366], ["C", 0.5, 0.3333, 0.3366], ["C", 0.6667, 0.6667, 0.3366], ["C", 0.8333, 0.0, 0.3366], ["C", 0.6667, 0.1667, 0.3366], ["C", 0.8333, 0.5, 0.3366], ["C", 0.0, 0.8333, 0.3366], ["C", 0.0, 0.3333, 0.3366], ["H", 0.1667, 0.6667, 0.315], ["H", 0.3333, 0.0, 0.315], ["H", 0.1667, 0.1667, 0.315], ["H", 0.3333, 0.5, 0.315], ["H", 0.5, 0.8333, 0.315], ["H", 0.5, 0.3333, 0.315], ["H", 0.6667, 0.6667, 0.315], ["H", 0.8333, 0.0, 0.315], ["H", 0.6667, 0.1667, 0.315], ["H", 0.8333, 0.5, 0.315], ["H", 0.0, 0.8333, 0.315], ["H", 0.0, 0.3333, 0.315], ["Si", 0.0012, 0.4963, 0.9984], ["Si", 0.1631, 0.8325, 0.0001], ["Si", 0.0026, 0.0016, 0.9998], ["Si", 0.1628, 0.3307, 0.0011], ["Si", 0.3331, 0.6683, 0.0013], ["Si", 0.3339, 0.1714, 0.9999], ["Si", 0.5041, 0.5004, 0.9998], ["Si", 0.6626, 0.8289, 0.9996], ["Si", 0.5009, 0.9977, 0.9994], ["Si", 0.6638, 0.331, 0.0002], ["Si", 0.8334, 0.6696, 0.9996], ["Si", 0.8317, 0.1666, 0.0008], ["C", 0.1646, 0.666, 0.0123], ["C", 0.3334, 0.0008, 0.011], ["C", 0.1669, 0.1667, 0.0133], ["C", 0.3342, 0.4995, 0.0116], ["C", 0.5, 0.8334, 0.0133], ["C", 0.5004, 0.3342, 0.0132], ["C", 0.6671, 0.6662, 0.013], ["C", 0.8322, 0.9982, 0.0115], ["C", 0.6647, 0.1654, 0.0128], ["C", 0.8338, 0.5005, 0.0108], ["C", 0.9987, 0.8337, 0.013], ["C", 0.9984, 0.332, 0.0136], ["Si", 0.1657, 0.6663, 0.0505], ["Si", 0.3334, 0.0002, 0.0501], ["Si", 0.1665, 0.1663, 0.0509], ["Si", 0.3338, 0.4998, 0.0504], ["Si", 0.5003, 0.8337, 0.0509], ["Si", 0.5001, 0.3336, 0.0508], ["Si", 0.6668, 0.6664, 0.0507], ["Si", 0.8332, 0.9994, 0.0502], ["Si", 0.666, 0.1663, 0.0507], ["Si", 0.8335, 0.5002, 0.0499], ["Si", 0.9994, 0.8333, 0.0507], ["Si", 0.9995, 0.3331, 0.051], ["C", 0.1667, 0.5, 0.0633], ["C", 0.3333, 0.8333, 0.0633], ["C", 0.1667, 1.0, 0.0633], ["C", 0.3333, 0.3333, 0.0633], ["C", 0.5, 0.6667, 0.0633], ["C", 0.5, 0.1667, 0.0633], ["C", 0.6667, 0.5, 0.0633], ["C", 0.8333, 0.8333, 0.0633], ["C", 0.6667, 1.0, 0.0633], ["C", 0.8333, 0.3333, 0.0633], ["C", 0.0, 0.6667, 0.0633], ["C", 0.0, 0.1667, 0.0633], ["Si", 0.1667, 0.5, 0.1015], ["Si", 0.3333, 0.8333, 0.1015], ["Si", 0.1667, 1.0, 0.1015], ["Si", 0.3333, 0.3333, 0.1015], ["Si", 0.5, 0.6667, 0.1015], ["Si", 0.5, 0.1667, 0.1015], ["Si", 0.6667, 0.5, 0.1015], ["Si", 0.8333, 0.8333, 0.1015], ["Si", 0.6667, 1.0, 0.1015], ["Si", 0.8333, 0.3333, 0.1015], ["Si", 0.0, 0.6667, 0.1015], ["Si", 0.0, 0.1667, 0.1015], ["C", 0.1667, 0.6667, 0.1142], ["C", 0.3333, 0.0, 0.1142], ["C", 0.1667, 0.1667, 0.1142], ["C", 0.3333, 0.5, 0.1142], ["C", 0.5, 0.8333, 0.1142], ["C", 0.5, 0.3333, 0.1142], ["C", 0.6667, 0.6667, 0.1142], ["C", 0.8333, 0.0, 0.1142], ["C", 0.6667, 0.1667, 0.1142], ["C", 0.8333, 0.5, 0.1142], ["C", 0.0, 0.8333, 0.1142], ["C", 0.0, 0.3333, 0.1142], ["Si", 0.1667, 0.6667, 0.1522], ["Si", 0.3333, 0.0, 0.1522], ["Si", 0.1667, 0.1667, 0.1522], ["Si", 0.3333, 0.5, 0.1522], ["Si", 0.5, 0.8333, 0.1522], ["Si", 0.5, 0.3333, 0.1522], ["Si", 0.6667, 0.6667, 0.1522], ["Si", 0.8333, 0.0, 0.1522], ["Si", 0.6667, 0.1667, 0.1522], ["Si", 0.8333, 0.5, 0.1522], ["Si", 0.0, 0.8333, 0.1522], ["Si", 0.0, 0.3333, 0.1522], ["C", 1.0, 0.5, 0.1648], ["C", 0.1667, 0.8333, 0.1648], ["C", 0.0, 0.0, 0.1648], ["C", 0.1667, 0.3333, 0.1648], ["C", 0.3333, 0.6667, 0.1648], ["C", 0.3333, 0.1667, 0.1648], ["C", 0.5, 0.5, 0.1648], ["C", 0.6667, 0.8333, 0.1648], ["C", 0.5, 1.0, 0.1648], ["C", 0.6667, 0.3333, 0.1648], ["C", 0.8333, 0.6667, 0.1648], ["C", 0.8333, 0.1667, 0.1648], ["Si", 1.0, 0.5, 0.203], ["Si", 0.1667, 0.8333, 0.203], ["Si", 0.0, 0.0, 0.203], ["Si", 0.1667, 0.3333, 0.203], ["Si", 0.3333, 0.6667, 0.203], ["Si", 0.3333, 0.1667, 0.203], ["Si", 0.5, 0.5, 0.203], ["Si", 0.6667, 0.8333, 0.203], ["Si", 0.5, 1.0, 0.203], ["Si", 0.6667, 0.3333, 0.203], ["Si", 0.8333, 0.6667, 0.203], ["Si", 0.8333, 0.1667, 0.203], ["C", 0.1667, 0.6667, 0.2157], ["C", 0.3333, 0.0, 0.2157], ["C", 0.1667, 0.1667, 0.2157], ["C", 0.3333, 0.5, 0.2157], ["C", 0.5, 0.8333, 0.2157], ["C", 0.5, 0.3333, 0.2157], ["C", 0.6667, 0.6667, 0.2157], ["C", 0.8333, 0.0, 0.2157], ["C", 0.6667, 0.1667, 0.2157], ["C", 0.8333, 0.5, 0.2157], ["C", 0.0, 0.8333, 0.2157], ["C", 0.0, 0.3333, 0.2157], ["H", 0.1667, 0.6667, 0.2372], ["H", 0.3333, 0.0, 0.2372], ["H", 0.1667, 0.1667, 0.2372], ["H", 0.3333, 0.5, 0.2372], ["H", 0.5, 0.8333, 0.2372], ["H", 0.5, 0.3333, 0.2372], ["H", 0.6667, 0.6667, 0.2372], ["H", 0.8333, 0.0, 0.2372], ["H", 0.6667, 0.1667, 0.2372], ["H", 0.8333, 0.5, 0.2372], ["H", 0.0, 0.8333, 0.2372], ["H", 0.0, 0.3333, 0.2372], ["O", 0.1814, 0.8652, 0.8731], ["O", 0.0409, 0.7115, 0.9177], ["Nb", 0.8405, 0.0195, 0.6071], ["O", 0.6324, 0.8169, 0.8739], ["Nb", 0.2682, 0.2394, 0.7108], ["O", 0.0953, 0.9288, 0.8224], ["O", 0.3396, 0.2011, 0.9672], ["O", 0.9252, 0.1889, 0.6318], ["O", 0.2405, 0.6136, 0.6849], ["O", 0.9806, 0.5043, 0.7211], ["O", 0.6428, 0.512, 0.9216], ["Nb", 0.6062, 0.5922, 0.6893], ["O", 0.6926, 0.1364, 0.8437], ["O", 0.8705, 0.0731, 0.8841], ["Nb", 0.626, 0.4975, 0.8829], ["O", 0.5728, 0.1475, 0.6519], ["O", 0.8156, 0.6583, 0.587], ["O", 0.1813, 0.7073, 0.8218], ["O", 0.5095, 0.5075, 0.5861], ["Nb", 0.4375, 0.6473, 0.8543], ["O", 0.0223, 0.0072, 0.9668], ["O", 0.7939, 0.9828, 0.6778], ["Al", 0.5769, 0.2111, 0.8393], ["O", 0.8353, 0.9473, 0.8307], ["O", 0.2318, 0.5079, 0.6342], ["O", 0.1698, 0.3442, 0.5848], ["Nb", 0.4917, 0.9898, 0.6254], ["O", 0.5339, 0.2159, 0.9235], ["O", 0.1879, 0.3712, 0.721], ["Nb", 0.2253, 0.897, 0.836], ["O", 0.2267, 0.1488, 0.7405], ["Al", 0.3409, 0.6499, 0.6543], ["Nb", 0.2119, 0.7398, 0.897], ["Al", 0.7985, 0.4624, 0.7236], ["O", 0.6364, 0.7433, 0.7114], ["O", 0.008, 0.4787, 0.9662], ["Nb", 0.6582, 0.5122, 0.6065], ["O", 0.788, 0.6548, 0.8072], ["Nb", 0.7344, 0.9045, 0.9034], ["O", 0.4877, 0.0048, 0.5871], ["Nb", 0.8496, 0.1104, 0.8473], ["O", 0.6267, 0.3293, 0.811], ["Nb", 0.9625, 0.1299, 0.6641], ["O", 0.9971, 0.2887, 0.8371], ["O", 0.5353, 0.9611, 0.6978], ["Al", 0.6151, 0.8595, 0.6884], ["O", 0.3546, 0.8874, 0.9186], ["O", 0.2987, 0.1534, 0.5853], ["O", 0.1406, 0.3155, 0.9683], ["O", 0.6575, 0.352, 0.5882], ["Nb", 0.4404, 0.7869, 0.9382], ["Al", 0.5019, 0.3413, 0.9447], ["O", 0.129, 0.1489, 0.6822], ["O", 0.9316, 0.4731, 0.8092], ["Nb", 0.0151, 0.8351, 0.9406], ["O", 0.4507, 0.4344, 0.7028], ["O", 0.0468, 0.2402, 0.9243], ["O", 0.282, 0.6322, 0.9173], ["O", 0.5145, 0.9924, 0.9661], ["O", 0.3391, 0.6827, 0.9684], ["O", 0.8377, 0.1531, 0.5834], ["Nb", 0.5484, 0.1383, 0.6897], ["O", 0.5215, 0.7053, 0.6662], ["O", 0.142, 0.8296, 0.9672], ["O", 0.8255, 0.8147, 0.9234], ["O", 0.3248, 0.6562, 0.5854], ["O", 0.9913, 0.9977, 0.6319], ["Nb", 0.7783, 0.4867, 0.7952], ["O", 0.8324, 0.6914, 0.966], ["O", 0.3592, 0.758, 0.8672], ["O", 0.147, 0.8545, 0.5861], ["O", 0.7556, 0.5671, 0.7013], ["Al", 0.7542, 0.7546, 0.8319], ["O", 0.1264, 0.0074, 0.9217], ["O", 0.2693, 0.5145, 0.8351], ["O", 0.6422, 0.5367, 0.6427], ["Al", 0.666, 0.6675, 0.946], ["O", 0.7022, 0.8555, 0.5848], ["Al", 0.9803, 0.3223, 0.9483], ["O", 0.2981, 0.0189, 0.631], ["O", 0.9946, 0.0091, 0.5831], ["O", 0.066, 0.5538, 0.87], ["O", 0.46, 0.5069, 0.8749], ["O", 0.4072, 0.0654, 0.8333], ["Nb", 0.1623, 0.0061, 0.6082], ["O", 0.642, 0.8023, 0.9671], ["O", 0.658, 0.972, 0.6263], ["O", 0.7632, 0.4704, 0.7574], ["Nb", 0.6573, 0.1703, 0.9396], ["O", 0.3474, 0.3196, 0.9243], ["O", 0.6951, 0.2871, 0.7084], ["Nb", 0.0992, 0.4557, 0.7026], ["O", 0.3732, 0.819, 0.6412], ["O", 0.53, 0.5028, 0.9664], ["Al", 0.1816, 0.4984, 0.601], ["O", 0.9747, 0.2994, 0.6806], ["O", 0.6399, 0.3136, 0.9672], ["Nb", 0.09, 0.5153, 0.8359], ["O", 0.8287, 0.1784, 0.9678], ["O", 0.568, 0.7019, 0.8266], ["O", 0.7557, 0.6549, 0.8625], ["O", 0.6038, 0.3333, 0.8665], ["O", 0.6345, 0.9856, 0.9219], ["O", 0.5558, 0.7143, 0.9222], ["Nb", 0.1742, 0.1919, 0.9391], ["O", 0.387, 0.1501, 0.6969], ["O", 0.0253, 0.4991, 0.5867], ["O", 0.8312, 0.2996, 0.9254]]}, "definitions": "The barrier for holes is the channel's valence edge less the insulator's, and that for electrons is the insulator's conduction edge less the channel's. By our own rule, the glass's valence edge passes over one filled level for every 20 anions, which in oxides usually puts it 0.2 to 0.7 eV under the highest, and with nitrogen can put it further. Its conduction edge passes over up to as many empty levels that are spread over fewer than ten atoms.", "run_times": ["r²SCAN and HSE06 on the channel's crystal (8 atoms): 8 s on 16 vCPUs (Intel Xeon).", "melt, quench and vibrations of the glass with PET-MAD, 6 runs (96 atoms): 1,932 to 2,363 s each on 4 vCPUs (AMD EPYC).", "r²SCAN relaxation of the glass in the DFT code, 6 runs (96 atoms): 235 to 810 s each on 16 vCPUs (AMD EPYC, Intel Xeon).", "levels of the glass in the DFT code, once with HSE06 and twice with dielectric-dependent PBE0, 6 runs (96 atoms): 204 to 432 s each on 16 vCPUs (AMD EPYC, Intel Xeon).", "melt and quench of the insulator on the channel with PET-MAD, 10 runs (276 atoms): 1,043 to 2,283 s each on 16 vCPUs (AMD EPYC).", "r²SCAN relaxation of the stack in the DFT code, 10 runs (372 atoms): 255 to 457 s each on 16 vCPUs (AMD EPYC, Intel Xeon)."]}